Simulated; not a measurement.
{"reaction": "GeMe3F → GeMe2F + Me", "what": "Loss of Me from fluorotrimethylgermane as a radical, in the gas", "ligands": {"Me": "methyl"}, "about": "Each species is calculated as one uncharged molecule in vacuum, in its lowest form found, whatever its form in a real solid, liquid or vapour. Molecules are chosen to fill series, and some have never been made.", "series": ["Loss of Me from MMe3F as a radical, in the gas", "Loss of X from GeFX3 as a radical, in the gas", "Loss of Me from GeMe3Z as a radical, in the gas", "Loss of Me from GeMeₙF₄₋ₙ as a radical, in the gas"], "method": {"program": "The DFT code, in Gaussian basis sets, with all electrons and scalar relativity (X2C).", "structures": "Shapes, conformers and spins were searched with the learned potential OrbMol-v2. The lowest few of each spin were then relaxed in PBE0-D3(BJ), which also gave the harmonic vibrations. That used x2c-TZVPPall on C and H, and the energies' basis on other atoms.", "energies": "Single points on those structures, each with a search for lower electronic states, in x2c-TZVPPall (quadruple zeta from K on) with added diffuse functions, and with no counterpoise correction. Open shells are unrestricted, and so is a singlet where that lowers it. Each species has the spin that is lowest in ωB97M-V, which is the main method. ωB97M(2) is a double hybrid.", "CCSD(T)": "On restricted Hartree–Fock orbitals, in x2c-TZVPPall, plus MP2's change on going to x2c-QZVPPall with added diffuse functions. Hf to Hg instead have cc-pwCVTZ-PP and cc-pwCVQZ-PP, with core potentials. The valence is correlated, with any shells just under it, and the rest is frozen. It isn't extrapolated to a complete basis.", "thermal_terms": "An ideal gas at 1 bar, of rigid rotors with PBE0-D3(BJ)'s unscaled harmonic vibrations. The entropy of modes under about 100 cm⁻¹ is damped by Grimme's formula. Only one conformer counts, so entropies and free energies of floppy molecules are rough. All the methods share these terms, and the spin–orbit shift.", "charges_and_bond_orders": "Intrinsic charges and spin populations come from the DFT code's own form of intrinsic atomic orbitals, and bond orders are Wiberg–Mayer indices in similar orbitals.", "spin_orbit_coupling": "Only degenerate radicals' first-order lowering is counted, from their PBE0 orbitals, or for a free atom from the DFT code's built-in PBE atom."}, "check_against_measurements": "On 36 measured main-group bond enthalpies (nearly all to H, halogens or alkyls, and none of them to Ga or In), ωB97M-V is off by a mean of 10 kJ/mol (3.1%), and passes the marks that were set beforehand. Its changes between like molecules are 18% off, and 40 of the 40 clear ones have the right sign. The other methods' mean errors are PBE0-D3(BJ) 4.7% on 39, r²SCAN-D4 5.4% on 39, ωB97M(2) 3.3%, CCSD(T) 3.3% on 38. Cases that the two ωB97M functionals were probably fitted to don't count for those.", "check_of_the_search": "Of 139 random reactions that were searched again, with 2.5 times the effort and other random starts, 0 of 263 species and 2 of 32 saddles came out over 4 kJ/mol lower. The largest fall in a barrier was 41 kJ/mol (13%). The reaction enthalpies moved by a mean of 0.1 kJ/mol (0.04%). That leaves out 1 whose repeat hadn't ended.", "products_less_reactants": {"enthalpy_at_298_K_kJ_per_mol": {"ωB97M-V": 340.3, "PBE0-D3(BJ)": 332.5, "r²SCAN-D4": 315.2, "ωB97M(2)": 348.0, "CCSD(T)": 346.0}, "agreement": "The 5 values agree on its sign. They span 33 kJ/mol, or 10% of ωB97M-V's.", "its_parts_kJ_per_mol": {"ωB97M-V electronic energy": 355.9, "spin–orbit shift": 0.0, "PBE0-D3(BJ) zero-point energy": -20.5, "heating to 298 K": 5.0}, "PBE0-D3(BJ)_entropy_at_298_K_J_per_mol_K": 170, "ωB97M-V_Gibbs_energy_at_1_bar_kJ_per_mol": {"298 K": 290, "500 K": 255, "700 K": 220}, "D3(BJ)_dispersion's_part_of_PBE0's_value_kJ_per_mol": 6.7}, "the_broken_bond_in_PBE0-D3(BJ)": {"ligand": "Me", "distances_Å": {"Ge–C": 1.936}, "bond_order": 0.9, "relaxed_force_constant_N_per_m": 269, "ligand's_intrinsic_charge_e": -0.25, "ligand's_Bader_charge_e": -0.37, "electronic_energy_to_part_the_unrelaxed_fragments_kJ_per_mol": 381, "their_relaxation_afterwards_kJ_per_mol": {"the rest": -1, "the ligand": -32}}, "ceilings_on_the_rate": {"method": "A rough ceiling, as no path was searched: the equilibrium constant, times the rate at which the two products would rejoin if every collision of hard spheres 5 Å across did so, and at most kT/h. A barrier to rejoining, a change of spin or the need to line up makes the real rate lower, perhaps by powers of ten. It's the forward rate alone, in the high-pressure limit, so a small molecule at a reactor's pressure can be far slower, and a surface far faster. The rates aren't checked against measurements, and an error of 10 kJ/mol changes one 8-fold at 300 °C. The methods share their entropies, whose error can be tenfold too, and isn't in the spread.", "200 °C": {"log10_of_the_rate_per_s": {"ωB97M-V": -18.6, "PBE0-D3(BJ)": -17.8, "r²SCAN-D4": -15.9, "ωB97M(2)": -19.5, "CCSD(T)": -19.2}, "spread_across_methods_in_powers_of_ten": 3.6, "in_ωB97M-V": {"set_by": "the products' parting", "ΔH_kJ_per_mol": 341, "log10_of_the_prefactor_of_exp(−ΔH/RT)_per_s": 19.0}}, "300 °C": {"log10_of_the_rate_per_s": {"ωB97M-V": -12.1, "PBE0-D3(BJ)": -11.4, "r²SCAN-D4": -9.8, "ωB97M(2)": -12.8, "CCSD(T)": -12.6}, "spread_across_methods_in_powers_of_ten": 3.0, "in_ωB97M-V": {"set_by": "the products' parting", "ΔH_kJ_per_mol": 340, "log10_of_the_prefactor_of_exp(−ΔH/RT)_per_s": 18.9}}, "400 °C": {"log10_of_the_rate_per_s": {"ωB97M-V": -7.5, "PBE0-D3(BJ)": -6.9, "r²SCAN-D4": -5.6, "ωB97M(2)": -8.1, "CCSD(T)": -7.9}, "spread_across_methods_in_powers_of_ten": 2.5, "in_ωB97M-V": {"set_by": "the products' parting", "ΔH_kJ_per_mol": 340, "log10_of_the_prefactor_of_exp(−ΔH/RT)_per_s": 18.8}}}, "species": [{"species": "GeMe3F", "name": "fluorotrimethylgermane", "formula": "C3H9FGe", "spin": "singlet", "starts_relaxed": {"by the learned potential": 16, "by DFT, until clearly higher": 1}, "in_PBE0-D3(BJ)": {"bonds_to_the_centre": [{"ligand": "Me", "count": 3, "distances_Å": {"Ge–C": 1.936}, "bond_order": 0.9, "relaxed_force_constant_N_per_m": 269, "ligand's_intrinsic_charge_e": -0.25}, {"ligand": "F", "count": 1, "distances_Å": {"Ge–F": 1.757}, "bond_order": 0.63, "relaxed_force_constant_N_per_m": 382, "ligand's_intrinsic_charge_e": -0.57}], "angles_degrees": {"C–Ge–C": [114], "C–Ge–F": [105]}, "centre's_charge_e": {"intrinsic": 1.31, "Bader": 1.86}, "dipole_moment_D": 2.69, "highest_filled_level_eV": -8.43, "orbital_gap_eV": 8.08, "zero_point_energy_kJ_per_mol": 294.0, "entropy_at_298_K_J_per_mol_K": 372, "strongest_harmonic_infrared_bands_[cm⁻¹,km/mol]": [[625, 59], [658, 89], [761, 45], [845, 131], [1265, 45]], "atoms_Å": "Ge 0.000 0.000 0.000; C -1.048 -1.539 0.530; H -1.427 -2.062 -0.350; H -1.894 -1.222 1.140; H -0.434 -2.227 1.110; C -1.039 1.380 -0.874; H -1.880 1.668 -0.244; H -0.418 2.257 -1.055; H -1.423 1.019 -1.829; C 1.625 -0.461 -0.945; H 2.223 0.434 -1.118; H 1.390 -0.917 -1.908; H 2.212 -1.167 -0.358; F 0.541 0.723 1.507"}}, {"species": "GeMe2F", "name": "fluorodimethylgermanium", "formula": "C2H6FGe", "spin": "doublet", "⟨S²⟩_in_ωB97M-V": 0.752, "starts_relaxed": {"by the learned potential": 16, "by DFT, until clearly higher": 1}, "in_PBE0-D3(BJ)": {"bonds_to_the_centre": [{"ligand": "Me", "count": 2, "distances_Å": {"Ge–C": 1.955}, "bond_order": 0.93, "relaxed_force_constant_N_per_m": 235, "ligand's_intrinsic_charge_e": -0.22}, {"ligand": "F", "count": 1, "distances_Å": {"Ge–F": 1.758}, "bond_order": 0.68, "relaxed_force_constant_N_per_m": 377, "ligand's_intrinsic_charge_e": -0.56}], "angles_degrees": {"C–Ge–C": [114], "C–Ge–F": [104]}, "centre's_charge_e": {"intrinsic": 1.0, "Bader": 1.39}, "centre's_intrinsic_spin_population": 0.76, "dipole_moment_D": 2.64, "highest_filled_level_eV": -5.99, "orbital_gap_eV": 3.37, "zero_point_energy_kJ_per_mol": 195.3, "entropy_at_298_K_J_per_mol_K": 347, "strongest_harmonic_infrared_bands_[cm⁻¹,km/mol]": [[596, 33], [652, 97], [756, 19], [794, 28], [842, 34]], "atoms_Å": "Ge 0.000 0.000 0.000; C 0.827 -0.133 -1.767; H 0.843 0.866 -2.210; H 1.846 -0.504 -1.678; H 0.249 -0.805 -2.401; C -1.776 0.818 -0.024; H -1.693 1.794 -0.507; H -2.142 0.947 0.992; H -2.469 0.190 -0.584; F 0.997 1.167 0.856"}}, {"species": "Me", "name": "methyl radical", "formula": "CH3", "smiles": "[CH3]", "spin": "doublet", "⟨S²⟩_in_ωB97M-V": 0.753}], "run_times": ["search over shapes, conformers and spins, with the learned potential OrbMol-v2, 3 runs (4 to 14 atoms): 14 to 48 s each on 4 vCPUs (AMD EPYC).", "PBE0-D3(BJ) relaxations and vibrations, in the DFT code, 3 runs (4 to 14 atoms): 14 to 157 s each on 4 vCPUs (AMD EPYC, Intel Xeon).", "single points in four functionals, with PBE0's charges and bond orders, in the DFT code, 3 runs (4 to 14 atoms): 15 to 118 s each on 4 vCPUs (AMD EPYC).", "CCSD(T) in a triple-zeta basis, and MP2 in a quadruple-zeta one, in the DFT code (14 atoms): 58 s on 16 vCPUs (AMD EPYC).", "CCSD(T) in a triple-zeta basis, and MP2 in a quadruple-zeta one, in the DFT code (10 atoms): 170 s on 8 vCPUs (AMD EPYC).", "CCSD(T) in a triple-zeta basis, and MP2 in a quadruple-zeta one, in the DFT code (4 atoms): 4 s on 4 vCPUs (AMD EPYC).", "PBE0-D3(BJ) single points of the two unrelaxed fragments, in the DFT code (10 atoms): 10 s on 4 vCPUs (AMD EPYC)."]}